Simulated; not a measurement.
{"formula": "WMo3", "space_group": "P4/mmm", "property": "orbital make-up of the electronic states", "method": {"name": "r²SCAN, with Löwdin's projections of the states", "program": "our DFT code", "known_error": "In our tests on 61 crystals, our DFT code and VASP agreed within 0.05 eV on a centre and 1 point on a share nine times in ten, but another choice of orbitals often changes a share by 10 to 60% of itself, and typically moves a centre by 0.1 eV, or by 0.3 for an early metal's d and 0.7 for a metal's p."}, "notes": ["Our DFT code projects the states on free atoms' orbitals, made orthogonal by Löwdin's method, and our own script averages over energy, so counts and shares are approximate.", "A shell's centre is the mean energy of the middle 80% of its filled states, over all its element's atoms, and its marks are the means around their 10% and 90% points. Its count includes its share of the bonds, so a formally empty shell has one too.", "Energies are from the Fermi level, and states are counted down to −17 eV. A shell may have gaps between its marks, so its centre is a mean and needn't be a level. Weight in a distant band can pull a mark far out, and the centre too.", "Densities of states are of both spins, and are converged to about 5%, except beside narrow peaks and in dips. Those at the Fermi level are averaged over about 0.1 eV, so beside a steep edge they take in its tail.", "The rest of the states lies in shells that aren't named, such as most elements' outer s, or in no orbital, as between the atoms. Most metals' empty p shells aren't projected on, so their neighbours' counts and shares take in part of that weight.", "These states are calculated without spin–orbit coupling, which would split W 5d."], "structure": {"cell": {"a": 3.155, "c": 6.31}, "sites": [["W", "1a", 0, 0, 0], ["Mo", "1b", 0, 0, 0.5], ["Mo", "2h", 0.5, 0.5, 0.2506]], "relaxed_in": "r²SCAN", "starting_structure": "a calculated one from the Alexandria database"}, "values": {"filled_shells": {"W 5d": {"electrons_per_atom": 4.8, "centre_eV": -3.1, "lower_mark_eV": -5.0, "upper_mark_eV": -1.2}, "Mo 4d": {"electrons_per_atom": 5.2, "centre_eV": -3.0, "lower_mark_eV": -4.9, "upper_mark_eV": -1.1}}, "states_at_the_fermi_level_per_eV_per_atom": 0.51, "mean_states_per_eV_per_atom_in_ranges_from_the_fermi_level": {"−1.5 to 0 eV": 0.55, "−0.3 to 0 eV": 0.48, "0 to 0.3 eV": 0.46, "0 to 1.5 eV": 0.85}, "shares_at_the_fermi_level_percent": {"Mo 4d": 71, "W 5d": 16, "the rest": 13}, "states_at_the_fermi_level_per_eV_per_atom_of_its_element": {"W 5d": 0.32, "Mo 4d": 0.48}}, "ground_state": {"method": "r²SCAN", "program": "our DFT code", "energy_above_hull_meV_per_atom": 3, "magnetic_order": "none"}, "notes_on_the_results": {"notes": ["Within 1.5 eV of the Fermi level the density of states, per eV and atom and averaged over about 0.1 eV, is highest (1.23) at the upper end of that range. Within 1.5 eV of the Fermi level it is lowest (0.42) at −0.60 eV."]}, "run_times": {"this_property": ["Our DFT code, r²SCAN single point with density of states (4 atoms, 726 k-points, 4,851-point k-mesh for the density of states): 17 s on 4 vCPUs (AMD EPYC)."]}}